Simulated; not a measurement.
{"subject": "Diffusion of one Ru adatom at an A step (with a square microfacet), with Al in every third site of its edge, of Ru(0001)", "series": ["Ru adatoms at an A step (with a square microfacet) of Ru(0001), with a solute in its edge, in which the solute changes"], "substrate": "The cell has AlRu₁₀₇ and one adatom, in 8.07 × 19.12 Å at 90°, and is 24.5 Å high. It was cut from the hcp crystal (a = 2.691 Å in PBEsol, and r²SCAN+rVV10's c/a of 1.577), with close-packed rows along x, and its lowest 54 atoms are held. The slab is the vicinal (1 0 -1 8) face, whose straight steps have no kinks and lie only four or five rows apart. The added element's arrangement is a chosen model, and wasn't compared with others, such as mixed, clustered or misfitted ones. The clean slab was relaxed in each semilocal method, also from one random shake, which found nothing lower by over 0.02 eV. No other reconstruction was tried, whatever the real face does.", "method": {"PBEsol": "Plane-wave PAW in the DFT code, with a cutoff of 420 eV (the middle of a smooth one), 4 × 2 k-points shifted off Γ, Gaussian smearing of 0.15 eV extrapolated to zero, and a dipole correction. Spin is collinear, with a free moment. Each site and saddle is converged to 0.03 eV/Å on DFT's own forces, and each saddle's DFT curvature along its path is negative or nearly zero, unless a doubt says otherwise. Forces had an SCF tolerance of 1e-6 eV an atom, which is looser than the default. Each energy had the default, and the program's search for lower electronic states. In a magnetic slab that search keeps the order of the slab's moments.", "r²SCAN+rVV10": "Converged in the same way at its own lattice constant (+0.2%), with a cutoff of 450 eV. PBEsol's points didn't give its barriers, so it had a search of its own, from those paths.", "RPBE": "Converged in the same way at its own lattice constant (+1.6%), with a cutoff of 420 eV. Its points began at PBEsol's, and it had no search of its own for other sites or paths.", "search": "The learned potential PET-MAD-S v1.6.0 and then PET-OMAD-S v1.0.0, corrected to this case's 61 PBEsol points, proposed the structures. From 31 unlike places it found 13 sites and traced 11 paths between sites, and 6 exchanges with one surface atom, of which DFT followed the lowest if it came within about 0.6 eV of the hops. Every energy here is DFT's, but which sites a saddle joins, and the stability of each point in other directions, rest on that corrected potential.", "left_out": "The energies have no zero-point or thermal part, and no spin–orbit coupling. The cell is neutral, and the surface has no defects but those named."}, "known_errors": ["Against 5 measured barriers along steps, r²SCAN+rVV10's median error is 35% (0.27 eV), and against 10 measured Ehrlich–Schwoebel barriers it is 0.15 eV (120% of their mean size), with 0.68 eV the worst. PBEsol's are 39% and 136%, and RPBE's 30% and 98%. Always guessing the median measured value would err by 18% and 0.05 eV (44%), so both miss our marks. It was noticed afterwards that one measured descent probably counts from a trap at the step's brink. Counted so, r²SCAN+rVV10's median error falls to 0.10 eV (85%), which still misses. Real steps have kinks, at which descent can be easier. On flat faces, mostly of metals, r²SCAN+rVV10's barriers have a median error of 26% against 87 measurements, which misses our mark of 20%.", "Against 26 measured adsorption energies of metal atoms, nearly all on metals, r²SCAN+rVV10's median error is 26% (0.53 eV; always guessing the measured median gives 15%), and it binds too strongly in 21. That misses our mark of 10%.", "A harder search from other starts, begun on another potential, was made for 7 random cases of this sort (1 slower one had not ended, and may do worse). It changed none of 27 barriers by over 0.03 eV, and 1 more had a value in only one of the searches. Rearranged structures are only met by chance, and it met one over 0.1 eV below the usual search's lowest in none of those cases.", "In 4 random cases at steps, one more layer with a finer k-mesh and more vacuum changed barriers by a mean of 0.02 eV (4% of their mean size) and at most 0.05 eV, and adsorption energies by a mean of 0.01 eV (1% or less of their mean size) and at most 0.01 eV. It changed one case's Ehrlich–Schwoebel barriers by more, from +0.09 to -0.06 eV by a hop, and from -0.07 to -0.16 by exchange. Wider terraces weren't tried. "], "meanings": "An adsorption energy is from the clean slab and the free atom, and is negative where the atom binds. The terrace's hop runs along the step, between the first and second rows behind the edge's own. A barrier for descending counts from the lowest site at the brink, or from the terrace's if the brink has none. An Ehrlich–Schwoebel barrier is the descent's saddle less that of the terrace's hop. In an exchange the adatom takes the place of an atom of the edge, and pushes it out to the step's foot. Exchange on the terrace and along the foot isn't covered, though on some (100) faces it is the terrace's easier move.", "doubts": ["Some of these results are doubtful; see the notes after them."], "energies_eV": {"barrier for hopping along the step's foot": {"PBEsol": 1.563, "r²SCAN+rVV10": 1.267, "RPBE": 1.299}, "barrier for descending by a hop": {"PBEsol": 1.068, "r²SCAN+rVV10": 0.977, "RPBE": 0.915}, "barrier for descending by exchange": {"PBEsol": 0.525, "r²SCAN+rVV10": 0.422, "RPBE": 0.501}, "energy at the step's foot, from the terrace": {"PBEsol": -1.237, "r²SCAN+rVV10": -1.202, "RPBE": -0.994}, "adsorption energy at the step's foot": {"PBEsol": -7.4, "r²SCAN+rVV10": -6.33, "RPBE": -5.702}}, "agreement_between_methods": ["The barrier for hopping along the step's foot spans 0.296 eV among these 3 methods, or 22% of their mean size.", "They disagree on the sign of the Ehrlich–Schwoebel barrier, by exchange.", "The adsorption energy at the step's foot spans 1.698 eV among these 3 methods, or 26% of their mean size.", "Of descent by a hop and descent by exchange, descent by exchange is lower in PBEsol, r²SCAN+rVV10 and RPBE."], "rates_per_second": {"about": "At 25, 100, 250 and 400 °C, for crossing one copy of that saddle from the site that its barrier counts from, by transition-state theory with no tunnelling or recrossing. Every method takes PBEsol's prefactors, which treat the adatom alone, on a held slab, as a quantum harmonic oscillator. The prefactors haven't been checked against measurements, and an error of 0.1 eV in a barrier changes a rate 49-fold at 25 °C and 5.6-fold at 400 °C.", "hopping on the terrace": {"prefactor": "3.4e12, 3.3e12, 3.3e12, 3.3e12 (from vibrations of 3.5, 3.6 and 6.7 THz at the site, and 4.2 and 6.3 THz across the saddle)", "PBEsol": "1.2e-1, 6.1e1, 7.3e4, 3.7e6", "r²SCAN+rVV10": "1.8e3, 1.3e5, 1.7e7, 2.6e8", "RPBE": "1.0e0, 3.4e2, 2.5e5, 9.6e6", "fastest_over_slowest": "1.5e4, 2.2e3, 2.4e2, 71"}, "hopping along the step's foot": {"prefactor": "5.6e12, 5.5e12, 5.5e12, 5.5e12 (from vibrations of 4.0, 4.0 and 6.2 THz at the site, and 2.9 and 6.3 THz across the saddle)", "PBEsol": "2.1e-14, 4.3e-9, 4.8e-3, 1.1e1", "r²SCAN+rVV10": "2.1e-9, 4.3e-5, 3.4e0, 1.8e3", "RPBE": "6.1e-10, 1.6e-5, 1.7e0, 1.0e3", "fastest_over_slowest": "1.0e5, 9.9e3, 7.1e2, 1.6e2"}, "descending by a hop": {"prefactor": "2.5e12, 2.5e12, 2.5e12, 2.5e12 (from vibrations of 3.4, 3.5 and 6.7 THz at the site, and 4.8 and 6.5 THz across the saddle)", "PBEsol": "2.2e-6, 9.5e-3, 1.3e2, 2.5e4", "r²SCAN+rVV10": "7.7e-5, 1.6e-1, 9.7e2, 1.2e5", "RPBE": "8.6e-4, 1.1e0, 3.9e3, 3.5e5", "fastest_over_slowest": "3.9e2, 1.2e2, 30, 14"}, "descending by exchange": {"prefactor": "3.4e12, 3.3e12, 3.3e12, 3.3e12 (assumed to be that for hopping on the terrace, so these rates may be tenfold off or more)", "PBEsol": "4.5e3, 2.7e5, 2.9e7, 3.9e8", "r²SCAN+rVV10": "2.5e5, 6.7e6, 2.9e8, 2.3e9", "RPBE": "1.1e4, 5.7e5, 5.0e7, 5.9e8", "fastest_over_slowest": "55, 25, 9.8, 5.9"}}, "sites_and_saddles_in_PBEsol": {"terrace site": {"nearest_neighbours_A": "1 Ru at 2.34, 2 Ru at 2.36", "distance_beyond_the_edge's_row_A": -3.07, "height_over_the_edge's_row_A": 1.75, "most_displaced_atom_of_the_slab": "Ru, by 0.16 Å", "adatom's_Bader_charge_e": -0.06, "adatom's_Hirshfeld_moment_muB": 0.0, "change_in_the_work_function_eV": -0.28, "atoms_around_the_adatom_A": "Ru 0.00 0.00 0.00; Ru 0.00 -1.25 -1.98; Ru -1.45 1.23 -1.41; Ru 1.45 1.23 -1.41; Ru 2.70 -1.08 -1.99; Ru -2.70 -1.08 -1.99; Al 0.00 3.44 -0.94; Ru 0.00 0.90 -3.67"}, "saddle on the terrace": {"nearest_neighbours_A": "1 Ru at 2.29, 1 Ru at 2.30, 1 Ru at 2.63", "distance_beyond_the_edge's_row_A": -3.5, "height_over_the_edge's_row_A": 1.75, "most_displaced_atom_of_the_slab": "Ru, by 0.31 Å", "adatom's_Bader_charge_e": -0.06, "adatom's_Hirshfeld_moment_muB": 0.0, "change_in_the_work_function_eV": -0.24, "adatom's_rough_share_of_the_motion_along_the_path": 0.88, "atoms_around_the_adatom_A": "Ru 0.00 0.00 0.00; Ru 0.55 1.80 -1.30; Ru -1.01 -0.82 -1.89; Ru 1.77 -0.72 -1.81; Ru -2.28 1.64 -1.36; Ru 3.14 1.62 -1.38; Ru 0.40 -2.96 -2.41; Ru -0.91 1.30 -3.55; Ru -0.92 3.84 -0.94; Ru 0.40 -0.95 -4.06; Ru -3.67 -0.64 -1.92; Ru 1.76 1.32 -3.57"}, "site at the brink": {"energy_over_the_terrace_site_eV": 0.216, "nearest_neighbours_A": "2 Ru at 2.35, 1 Ru at 2.38", "distance_beyond_the_edge's_row_A": -0.66, "height_over_the_edge's_row_A": 1.73, "most_displaced_atom_of_the_slab": "Ru, by 0.18 Å", "adatom's_Bader_charge_e": -0.08, "adatom's_Hirshfeld_moment_muB": 0.0, "change_in_the_work_function_eV": -0.23, "atoms_around_the_adatom_A": "Ru 0.00 0.00 0.00; Ru 1.43 1.10 -1.51; Ru -1.43 1.10 -1.51; Ru 0.00 -1.29 -2.00; Ru 2.68 -1.18 -1.99; Ru -2.68 -1.18 -1.99; Ru 0.00 0.82 -3.65"}, "saddle of the descent by a hop": {"energy_over_the_terrace_site_eV": 1.284, "nearest_neighbours_A": "2 Ru at 2.24", "distance_beyond_the_edge's_row_A": 0.83, "height_over_the_edge's_row_A": 1.44, "most_displaced_atom_of_the_slab": "Ru, by 0.21 Å", "adatom's_Bader_charge_e": 0.0, "adatom's_Hirshfeld_moment_muB": 0.0, "change_in_the_work_function_eV": -0.21, "adatom's_rough_share_of_the_motion_along_the_path": 0.92, "atoms_around_the_adatom_A": "Ru 0.00 0.00 0.00; Ru 1.53 -0.48 -1.56; Ru -1.53 -0.48 -1.56; Ru 0.00 -2.58 -1.99; Ru 0.00 -0.67 -3.66; Ru -1.36 1.62 -3.17; Ru 1.36 1.62 -3.17"}, "saddle of the descent by exchange": {"energy_over_the_terrace_site_eV": 0.741, "nearest_neighbours_A": "1 Ru at 2.28, 1 Ru at 2.36, 1 Ru at 2.44", "distance_beyond_the_edge's_row_A": -1.02, "height_over_the_edge's_row_A": 1.51, "most_displaced_atom_of_the_slab": "Ru, by 0.59 Å", "adatom's_Bader_charge_e": -0.11, "adatom's_Hirshfeld_moment_muB": 0.0, "change_in_the_work_function_eV": -0.15, "adatom's_rough_share_of_the_motion_along_the_path": 0.47, "atoms_around_the_adatom_A": "Ru 0.00 0.00 0.00; Ru 0.29 1.87 -1.27; Ru -1.34 -0.97 -1.68; Ru 1.48 -1.01 -1.65; Ru -2.49 1.29 -1.18; Al 2.87 1.28 -1.12; Ru -1.22 1.10 -3.30; Ru 1.48 1.10 -3.38; Ru 0.11 -3.17 -2.22; Ru 0.10 -1.16 -3.88"}, "site at the step's foot": {"energy_over_the_terrace_site_eV": -1.237, "nearest_neighbours_A": "2 Ru at 2.45, 2 Ru at 2.56, 1 Ru at 2.60", "distance_beyond_the_edge's_row_A": 2.27, "height_over_the_edge's_row_A": -0.07, "most_displaced_atom_of_the_slab": "Ru, by 0.07 Å", "adatom's_Bader_charge_e": -0.04, "adatom's_Hirshfeld_moment_muB": 0.0, "change_in_the_work_function_eV": -0.07, "atoms_around_the_adatom_A": "Ru 0.00 0.00 0.00; Ru -1.40 -0.15 -2.00; Ru 1.40 -0.15 -2.00; Ru -1.29 -2.17 -0.42; Ru 1.29 -2.17 -0.42; Ru 0.00 2.11 -1.52; Ru 0.00 -2.44 -2.55; Ru -2.70 2.12 -1.57; Ru 2.70 2.12 -1.57; Ru 0.00 1.07 -3.93"}, "saddle along the step's foot": {"energy_over_the_terrace_site_eV": 0.326, "nearest_neighbours_A": "1 Ru at 2.22", "distance_beyond_the_edge's_row_A": 2.51, "height_over_the_edge's_row_A": -0.06, "most_displaced_atom_of_the_slab": "Ru, by 0.10 Å", "adatom's_Bader_charge_e": -0.38, "adatom's_Hirshfeld_moment_muB": 0.0, "change_in_the_work_function_eV": -0.08, "adatom's_rough_share_of_the_motion_along_the_path": 0.89, "atoms_around_the_adatom_A": "Ru 0.00 0.00 0.00; Ru 0.00 -0.40 -2.19; Al 0.00 -2.49 -0.32; Ru 1.33 1.88 -1.60; Ru -1.33 1.88 -1.60; Ru 2.68 -0.35 -2.04; Ru -2.68 -0.35 -2.04; Ru 2.72 -2.45 -0.49; Ru -2.72 -2.45 -0.49; Ru 1.34 -2.65 -2.64; Ru -1.34 -2.65 -2.64"}}, "clean_surface": {"work_function_eV": {"PBEsol": 4.83, "r²SCAN+rVV10": 4.81, "RPBE": 4.55}, "largest_Hirshfeld_moment_of_an_atom_muB": {"PBEsol": 0.0, "r²SCAN+rVV10": 1.01, "RPBE": 0.0}}, "free_atom": {"moment_muB": {"PBEsol": 4.0, "r²SCAN+rVV10": 4.0, "RPBE": 4.0}}, "notes_on_the_results": {"doubts": ["The separate search in r²SCAN+rVV10 gave a lower barrier for hopping on the terrace. Its saddle isn't quite PBEsol's, so the difference may be a missed path's, and not the functional's.", "The separate search in r²SCAN+rVV10 gave a lower barrier for hopping along the step's foot. Its saddle isn't quite PBEsol's, so the difference may be a missed path's, and not the functional's.", "The separate search in r²SCAN+rVV10 gave a lower barrier for descending by exchange. Its saddle isn't quite PBEsol's, so the difference may be a missed path's, and not the functional's.", "The clean slab is magnetic in r²SCAN+rVV10 (up to 1.01 μB on an atom), but not in PBEsol and RPBE. That magnetism may be an error of the functional, which its values then carry."]}, "run_times": ["r²SCAN+rVV10 relaxation of a bulk metal in the DFT code (2 atoms): 12 s on 8 vCPUs (AMD EPYC).", "r²SCAN+rVV10 relaxation of a clean slab (108 atoms): 5,860 s on 16 vCPUs (AMD EPYC).", "PBEsol relaxation of a bulk metal in the DFT code (2 atoms): 8 s on 8 vCPUs (AMD EPYC).", "PBEsol relaxation of a clean slab, 2 runs (108 atoms): 360 to 826 s each on 16 vCPUs (AMD EPYC).", "search for sites and paths on the learned potential PET-MAD-S v1.6.0 (109 atoms): 994 s on 8 vCPUs (AMD EPYC).", "PBEsol single points that steer the search in the DFT code, 19 runs (109 atoms): 214 to 678 s each on 16 vCPUs (AMD EPYC).", "search for sites and paths on the learned potential PET-OMAD-S v1.0.0, corrected to the DFT points so far, 7 runs (109 atoms): 292 to 1,220 s each on 8 vCPUs (AMD EPYC).", "PBEsol points that settle a minimum, and its search for lower states, in the DFT code, 3 runs (109 atoms): 918 to 1,166 s each on 16 vCPUs (AMD EPYC).", "PBEsol points that settle a saddle, and its search for lower states, in the DFT code, 4 runs (109 atoms): 1,757 to 2,722 s each on 16 vCPUs (AMD EPYC).", "PBEsol single point of a clean slab, with the search for lower states, in the DFT code (108 atoms): 517 s on 16 vCPUs (AMD EPYC).", "PBEsol states of a free atom in the DFT code (1 atoms): 14 s on 8 vCPUs (AMD EPYC).", "PBEsol single points for the adatom's vibrations in the DFT code, 6 runs (109 atoms): 404 to 595 s each on 16 vCPUs (AMD EPYC).", "r²SCAN+rVV10 single point of a clean slab, with the search for lower states, in the DFT code (108 atoms): 6,434 s on 16 vCPUs (AMD EPYC).", "r²SCAN+rVV10 states of a free atom in the DFT code (1 atoms): 40 s on 8 vCPUs (AMD EPYC).", "r²SCAN+rVV10 points that settle a minimum, and its search for lower states, in the DFT code, 3 runs (109 atoms): 3,576 to 5,333 s each on 32 vCPUs (AMD EPYC, Intel Xeon).", "r²SCAN+rVV10 points that settle a saddle, and its search for lower states, in the DFT code, 4 runs (109 atoms): 4,690 to 11,226 s each on 32 vCPUs (AMD EPYC, Intel Xeon).", "RPBE relaxation of a bulk metal in the DFT code (2 atoms): 8 s on 8 vCPUs (AMD EPYC).", "RPBE relaxation of a clean slab, 2 runs (108 atoms): 474 to 1,139 s each on 16 vCPUs (AMD EPYC).", "RPBE single point of a clean slab, with the search for lower states, in the DFT code (108 atoms): 890 s on 16 vCPUs (AMD EPYC).", "RPBE states of a free atom in the DFT code (1 atoms): 16 s on 8 vCPUs (AMD EPYC).", "RPBE points that settle a minimum, and its search for lower states, in the DFT code, 3 runs (109 atoms): 761 to 949 s each on 16 vCPUs (AMD EPYC).", "RPBE points that settle a saddle, and its search for lower states, in the DFT code, 4 runs (109 atoms): 1,160 to 1,560 s each on 16 vCPUs (AMD EPYC).", "PBEsol points that settle a saddle, and its search for lower states, in the DFT code (109 atoms): 60 s on one H100.", "r²SCAN+rVV10 points that settle a saddle, and its search for lower states, in the DFT code, 5 runs (109 atoms): 223 to 401 s each on one H100.", "r²SCAN+rVV10 single points that steer the search in the DFT code, 14 runs (109 atoms): 56 to 141 s each on one H100.", "search for sites and paths on the learned potential PET-OMAD-S v1.0.0, corrected to the DFT points so far, 4 runs (109 atoms): 358 to 572 s each on 16 vCPUs (AMD EPYC).", "r²SCAN+rVV10 points that settle a minimum, and its search for lower states, in the DFT code, 3 runs (109 atoms): 162 to 228 s each on one H100.", "RPBE points that settle a saddle, and its search for lower states, in the DFT code (109 atoms): 59 s on one H100."]}